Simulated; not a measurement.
{"formula": "Mg3FeCr8O16", "space_group": "P1", "property": "relaxed structure and formation energy", "method": {"name": "r²SCAN+U (U = 2.5 eV on Fe and 1 eV on Cr)", "program": "dft", "known_error": "On oxides and halides with a U in our tests, it missed measured formation enthalpies by 0.03 eV per atom and volumes by 1% on average. Its competing phases and elements may have used one too. Put on one zero, their energies agreed within 0.13 meV per atom in nine of ten, but about one magnetic run in fifty ended in another state."}, "notes": ["A learned potential took the relaxation's first steps, and DFT finished it. No distortion of lower symmetry was looked for, except any that an order of spins or orbitals brings, so the crystal may be unstable against one.", "The hull is built from a list of measured and predicted phases of these elements, in the same method. Most of those were relaxed by a learned potential and then loosely by DFT, which in a few left the potential's cell as it was.", "The energies of the metals with a U, and of O₂, F₂ and Cl₂, each have a shift that is fitted to measured formation enthalpies.", "A label such as Mg1 counts that element's sites, in the structure's order.", "The formation energy is relative to hcp Mg, Fe's fitted energy, Cr's fitted energy and O₂'s fitted energy.", "In our tests on oxides, the gap in r²SCAN with a U missed measured ones by 0.5 eV on average, and was about as often too wide as too narrow.", "r²SCAN+U can choose the wrong magnetic order, or give one to a crystal that really has none.", "With a U, an order of the d orbitals can distort a crystal far more than it really does."], "caution": "Some of these results are doubtful; see the notes after them.", "structure": {"cell": {"a": 5.885, "b": 5.918, "c": 10.215, "alpha": 89.81, "beta": 73.47, "gamma": 60.21}, "sites": [["Mg", "1a", 0, 0, 0], ["Mg", "1a", 0.0024, 0.5003, 0.4988], ["Mg", "1a", 0.7539, 0.6265, 0.8742], ["Fe", "1a", 0.7487, 0.1226, 0.3752], ["Cr", "1a", 0.3737, 0.813, 0.4382], ["Cr", "1a", 0.3752, 0.0623, 0.1853], ["Cr", "1a", 0.3764, 0.064, 0.6884], ["Cr", "1a", 0.3774, 0.3136, 0.9369], ["Cr", "1a", 0.3781, 0.5625, 0.1864], ["Cr", "1a", 0.3776, 0.5656, 0.6881], ["Cr", "1a", 0.8772, 0.0652, 0.6871], ["Cr", "1a", 0.8783, 0.5601, 0.1864], ["O", "1a", 0.1336, 0.7074, 0.5699], ["O", "1a", 0.135, 0.2067, 0.0661], ["O", "1a", 0.1381, 0.6585, 0.0662], ["O", "1a", 0.1387, 0.931, 0.7961], ["O", "1a", 0.1401, 0.1597, 0.5666], ["O", "1a", 0.1414, 0.4289, 0.2947], ["O", "1a", 0.161, 0.4213, 0.8055], ["O", "1a", 0.1619, 0.9182, 0.3049], ["O", "1a", 0.5929, 0.206, 0.069], ["O", "1a", 0.5937, 0.7086, 0.5683], ["O", "1a", 0.6096, 0.2005, 0.5815], ["O", "1a", 0.6128, 0.4695, 0.308], ["O", "1a", 0.6154, 0.6951, 0.0777], ["O", "1a", 0.6154, 0.9138, 0.304], ["O", "1a", 0.6166, 0.9683, 0.8082], ["O", "1a", 0.6195, 0.4201, 0.8071]], "relaxed_in": "r²SCAN+U (U = 2.5 eV on Fe and 1 eV on Cr)", "before_relaxation": {"source": "a calculated one from the Materials Project", "space_group": "R3m", "cell": {"a": 6.022, "c": 29.339}, "sites": [["Mg", "3a", 0, 0, 0], ["Mg", "3a", 0, 0, 0.125], ["Mg", "3a", 0, 0, 0.5001], ["Fe", "3a", 0, 0, 0.6254], ["Cr", "3a", 0, 0, 0.3126], ["Cr", "3a", 0, 0, 0.8125], ["Cr", "9b", 0.1664, 0.8336, 0.3958], ["Cr", "9b", 0.1664, 0.8336, 0.8958], ["O", "3a", 0, 0, 0.1931], ["O", "3a", 0, 0, 0.432], ["O", "3a", 0, 0, 0.6927], ["O", "3a", 0, 0, 0.9319], ["O", "9b", 0.1499, 0.8501, 0.2691], ["O", "9b", 0.1518, 0.8482, 0.769], ["O", "9b", 0.1814, 0.8186, 0.0229], ["O", "9b", 0.1814, 0.8186, 0.5227]]}}, "values": {"formation_energy_eV_per_atom": -2.507, "energy_above_hull_meV_per_atom": 0, "band_gap_eV": 2.47, "density_g_per_cm3": 4.55, "volume_Å3_per_atom": 10.43, "magnetic_order": "antiferromagnetic", "kind_of_order_is_decided_in_this_method": true, "net_moment_μB_per_formula_unit": 0.0, "dimensions_of_bonding": 3, "is_polar": true, "nearest_neighbours_Å": {"Mg–O": 1.96, "Cr–O": 1.99, "Fe–O": 1.99}, "neighbours": {"Mg1, Mg2 and Mg3": "4 O at 1.96 to 1.97 Å [MgO₄ tetrahedron]", "Fe": "4 O (2 at 1.99 and 2 at 2.00 Å) [FeO₄ tetrahedron]", "Cr1, Cr2, Cr3, Cr4, Cr5, Cr6, Cr7 and Cr8": "6 O at 1.99 to 2.01 Å [CrO₆ octahedron, angles 83 to 97°]", "O1, O2, O3, O4, O5, O6, O7, O9, O10, O13, O15 and O16": "1 Mg at 1.96 to 1.97 Å and 3 Cr at 2.00 to 2.01 Å", "O8, O11, O12 and O14": "3 Cr at 1.99 to 2.00 Å and 1 Fe at 1.99 to 2.00 Å"}, "shortest_distances_of_other_pairs_Å": {"Cr–Cr": 2.94, "Mg–Cr": 3.43, "Fe–Cr": 3.44, "Mg–Mg": 3.59, "Mg–Fe": 3.6}, "lowest_mixture_of_other_formulas": [{"formula": "MgCr2O4", "space_group": "Fd-3m", "share_of_atoms": 0.75, "formation_energy_eV_per_atom": -2.621, "structure_is_from": "the Materials Project"}, {"formula": "FeCr2O4", "space_group": "I4_1/amd", "share_of_atoms": 0.25, "formation_energy_eV_per_atom": -2.165}], "energy_above_that_mixture_meV_per_atom": 0}, "notes_on_the_results": {"notes": ["The crystal's relaxation began in space group R3m with 28 atoms in the primitive cell, and didn't keep that symmetry.", "Through its 4 O, each Mg shares corners with 12 Cr. Through its 4 O, Fe shares corners with 12 Cr. Through its 6 O, each Cr shares edges with 6 Cr, and corners with 3 to 6 Mg and 0 to 3 Fe.", "Another structure of this formula, one from the Materials Project in space group R3m, lies 1 meV per atom above the crystal, which counts as a tie, and has nearly the same volume.", "Occupations of the d shells' natural orbitals, out of 1 for each spin, with U = 1 eV on Cr and 2.5 eV on Fe: Fe, majority 1.00, 0.99 × 4 and minority 0.98, 0.10, 0.09, 0.07, 0.04; Cr1, majority 0.98 × 3, 0.31 × 2 and minority 0.24 × 2, 0.09 × 3; Cr4, majority 0.99, 0.98 × 2, 0.31, 0.30 and minority 0.24 × 2, 0.09 × 3; Cr3, majority 0.99, 0.98 × 2, 0.31, 0.30 and minority 0.24 × 2, 0.09 × 3. Other sites are left out.", "The electrons with a U may settle in several states, and this is the lowest that a search found in this cell. The orbitals with a U have less symmetry than the starting structure, and the atoms were free to follow.", "Whether the band gap is direct is left open, since the calculated cell, of 56 atoms, is nearly 4 copies of a smaller one, whose bands it folds together."]}, "run_times": {"relaxation_and_ground_state": ["The learned potential PET-OMat, first guess at the structure, which DFT may not use (28 atoms): 14 s on 4 vCPUs (Intel Xeon).", "r²SCAN+U single point, 2 runs (28 atoms, 32 k-points, spin-polarised): 64 s to 1.9 min each on 4 vCPUs (AMD EPYC).", "r²SCAN+U search for the lowest filling of the orbitals, 2 runs (28 atoms, spin-polarised, light settings): 8.6 min (16 k-points) and 13 min (15 k-points) on 4 vCPUs (AMD EPYC).", "r²SCAN+U search for the lowest filling of the orbitals (56 atoms, 6 k-points, spin-polarised, light settings): 27 s on 16 vCPUs (AMD EPYC).", "r²SCAN+U single point, 4 runs (28 atoms, 32 k-points): from 30 s to 61 s (both of those: spin-polarised) on 4 vCPUs (AMD EPYC), summing to 2.9 min.", "r²SCAN+U single point, 69 runs (spin-polarised): from 13 s (28 atoms, 32 k-points, light settings) to 2.3 min (56 atoms, 80 k-points) on 16 vCPUs, summing to 28 min.", "r²SCAN+U relaxation, 8 runs (spin-polarised): from 34 s (28 atoms, 32 k-points, 5 steps) to 85 s (28 atoms, 147 k-points, 2 steps) on 16 vCPUs (AMD EPYC), summing to 7.8 min.", "r²SCAN+U single point with band energies, 2 runs (56 atoms, 80 k-points, spin-polarised): 2.6 min (bands at 36 k-points) and 4.1 min (bands at 75 k-points) on 16 vCPUs (AMD EPYC).", "Together these used 13 vCPU-hours."]}}